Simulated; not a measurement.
{"series": "Li through graphene with a single C vacancy, under biaxial tension", "what_changes": "the strain", "about": "These values are gathered from the members' own records, and the series may have further members that aren't given here. A pair of members is compared in the methods that have both. The methods disagree on it if two put it in opposite orders, each by more than any stated margin, and it's otherwise too close to tell if one is within that margin. Signs are counted likewise. A percentage is null where the mean size is within the margin. Agreement between methods doesn't show that they're right.", "quantities": [{"quantity": "the barrier for one neutral atom to pass through, from where it lands on the upper face (0 where it falls into the opening; a low one can hide a deep trap, as it leaves out the energy to get away), in eV", "methods_and_checks": ["Plane-wave PAW DFT in our DFT code, on a neutral, free-standing sheet. r²SCAN+rVV10 (in TaS₂ and NbS₂, rev-vdW-DF2) relaxed the minima and paths, which the learned potential PET-MAD-S 1.6 proposed, and the other functionals are single points at its structures. The barriers are unchecked, as we found no measured one for a metal's passage through a known opening. Against related measurements, mostly on supported sheets or bulk crystals, r²SCAN+rVV10 missed two of our marks. Taking a top under the free atom's energy plus 0.3 eV as passable, it gave 4 of 5 reported outcomes (3 of them inferred with DFT's help), but not the only one that was blocked, Au at bilayer silica. For K on graphene it gave a binding 46% (0.46 eV) stronger, and a height just over 7% lower, than those on graphite, against marks of 25% and 7%. It met our marks on 6 bond lengths in graphene's holes (1.2% off on average; 4 are EXAFS fits of N-doped carbon powders) and on adatoms' sites and magnetism (5 of 6 right, but not Co's site). The search can miss a lower path or minimum. A second one, with other random starts and twice the effort, moved 5 of 58 random cases' barriers by over 0.1 eV: one down by 0.4 eV (53%), and four up by 8 to 14%. Another learned potential led DFT to a barrier over 0.1 eV lower in 2 of 27 (by 4 to 5%), and to such a deeper minimum in 1 of 28 (by 7% of its binding). Cells about twice as large moved 10 barriers by 0.05 eV on average (1.5% of their mean, but 45% of the smallest), and their binding energies by up to 7%, though the cases that depend most on the k-mesh weren't among them. In 4 cases VASP, on the same structures, differed by up to 0.02 eV in the barrier (at most 8%) and up to 0.13 eV in the binding energy (29% of that one)."], "members": [{"member": "0%", "r²SCAN+rVV10": 2.77, "HSE06+rVV10": 2.92, "rev-vdW-DF2": 2.69, "RPBE": 2.74}, {"member": "2%", "r²SCAN+rVV10": 2.39, "HSE06+rVV10": 2.35, "rev-vdW-DF2": 2.38, "RPBE": 2.44}, {"member": "4%", "r²SCAN+rVV10": 1.71, "HSE06+rVV10": 1.61, "rev-vdW-DF2": 1.74, "RPBE": 1.81}, {"member": "6%", "note": "In r²SCAN+rVV10 the opening holds the atom 1.4 eV more tightly than the perfect sheet does, so getting away costs more than passing.", "r²SCAN+rVV10": 1.15, "HSE06+rVV10": 1.06, "rev-vdW-DF2": 1.17, "RPBE": 1.23}], "agreement": {"margin": 0.1, "all methods": {"on_each_member's_sign": {"agree": 4, "disagree": 0}, "on_each_pair's_order": {"agree": 6, "disagree": 0}}, "HSE06+rVV10 against r²SCAN+rVV10": {"on_each_member's_sign": {"agree": 4, "disagree": 0}, "on_each_pair's_order": {"agree": 6, "disagree": 0}, "mean_difference": -0.02, "mean_absolute_difference_as_percent_of_the_mean_size": 4.7, "mean_absolute_difference_in_changes_between_members_as_percent_of_their_mean_size": 14.4}, "rev-vdW-DF2 against r²SCAN+rVV10": {"on_each_member's_sign": {"agree": 4, "disagree": 0}, "on_each_pair's_order": {"agree": 6, "disagree": 0}, "mean_difference": -0.01, "mean_absolute_difference_as_percent_of_the_mean_size": 1.7, "mean_absolute_difference_in_changes_between_members_as_percent_of_their_mean_size": 6.5}, "RPBE against r²SCAN+rVV10": {"on_each_member's_sign": {"agree": 4, "disagree": 0}, "on_each_pair's_order": {"agree": 6, "disagree": 0}, "mean_difference": 0.05, "mean_absolute_difference_as_percent_of_the_mean_size": 3.2, "mean_absolute_difference_in_changes_between_members_as_percent_of_their_mean_size": 7.6}}}, {"quantity": "the atom's binding energy in the deepest minimum that was found at the opening with the sheet's atoms in their places, from the free atom (positive where it binds), in eV", "methods_and_checks": ["Plane-wave PAW DFT in our DFT code, on a neutral, free-standing sheet. r²SCAN+rVV10 (in TaS₂ and NbS₂, rev-vdW-DF2) relaxed the minima and paths, which the learned potential PET-MAD-S 1.6 proposed, and the other functionals are single points at its structures. The barriers are unchecked, as we found no measured one for a metal's passage through a known opening. Against related measurements, mostly on supported sheets or bulk crystals, r²SCAN+rVV10 missed two of our marks. Taking a top under the free atom's energy plus 0.3 eV as passable, it gave 4 of 5 reported outcomes (3 of them inferred with DFT's help), but not the only one that was blocked, Au at bilayer silica. For K on graphene it gave a binding 46% (0.46 eV) stronger, and a height just over 7% lower, than those on graphite, against marks of 25% and 7%. It met our marks on 6 bond lengths in graphene's holes (1.2% off on average; 4 are EXAFS fits of N-doped carbon powders) and on adatoms' sites and magnetism (5 of 6 right, but not Co's site). The search can miss a lower path or minimum. A second one, with other random starts and twice the effort, moved 5 of 58 random cases' barriers by over 0.1 eV: one down by 0.4 eV (53%), and four up by 8 to 14%. Another learned potential led DFT to a barrier over 0.1 eV lower in 2 of 27 (by 4 to 5%), and to such a deeper minimum in 1 of 28 (by 7% of its binding). Cells about twice as large moved 10 barriers by 0.05 eV on average (1.5% of their mean, but 45% of the smallest), and their binding energies by up to 7%, though the cases that depend most on the k-mesh weren't among them. In 4 cases VASP, on the same structures, differed by up to 0.02 eV in the barrier (at most 8%) and up to 0.13 eV in the binding energy (29% of that one)."], "members": [{"member": "0%", "r²SCAN+rVV10": 2.74, "HSE06+rVV10": 2.77, "rev-vdW-DF2": 2.82, "RPBE": 2.59}, {"member": "2%", "r²SCAN+rVV10": 3.05, "HSE06+rVV10": 3.17, "rev-vdW-DF2": 2.93, "RPBE": 2.65}, {"member": "4%", "r²SCAN+rVV10": 3.24, "HSE06+rVV10": 3.34, "rev-vdW-DF2": 3.24, "RPBE": 2.95}, {"member": "6%", "r²SCAN+rVV10": 3.34, "HSE06+rVV10": 3.42, "rev-vdW-DF2": 3.44, "RPBE": 3.13}], "agreement": {"margin": 0.1, "all methods": {"on_each_member's_sign": {"agree": 4, "disagree": 0}, "on_each_pair's_order": {"agree": 4, "disagree": 0, "too_close_to_tell": 2}}, "HSE06+rVV10 against r²SCAN+rVV10": {"on_each_member's_sign": {"agree": 4, "disagree": 0}, "on_each_pair's_order": {"agree": 5, "disagree": 0, "too_close_to_tell": 1}, "mean_difference": 0.0825, "mean_absolute_difference_as_percent_of_the_mean_size": 2.7, "mean_absolute_difference_in_changes_between_members_as_percent_of_their_mean_size": 14.6}, "rev-vdW-DF2 against r²SCAN+rVV10": {"on_each_member's_sign": {"agree": 4, "disagree": 0}, "on_each_pair's_order": {"agree": 5, "disagree": 0, "too_close_to_tell": 1}, "mean_difference": 0.015, "mean_absolute_difference_as_percent_of_the_mean_size": 2.4, "mean_absolute_difference_in_changes_between_members_as_percent_of_their_mean_size": 37.2}, "RPBE against r²SCAN+rVV10": {"on_each_member's_sign": {"agree": 4, "disagree": 0}, "on_each_pair's_order": {"agree": 4, "disagree": 0, "too_close_to_tell": 2}, "mean_difference": -0.263, "mean_absolute_difference_as_percent_of_the_mean_size": 8.5, "mean_absolute_difference_in_changes_between_members_as_percent_of_their_mean_size": 41.7}}}]}